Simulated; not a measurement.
{"film": "amorphous In–Ga–Zn oxide (In:Ga:Zn = 1:2:1)", "defect": "one H in an oxygen vacancy", "method": "Plane-wave PAW DFT in VASP 6.6.1, with the potentials In_d, Ga_d_GW, Zn, O and H, at 450 eV, in a periodic amorphous cell of about 72 metal atoms, made self-consistent at the one k-point (¼, ¼, ¼). Each run begins with a rough one in PBEsol, which in a charged cell gives a BRMIX warning, as it starts from neutral atoms. Every run is a single point at a structure that r²SCAN relaxed in our DFT code, in a cell that a learned potential had quenched. A defect's structure is a minimum from a search about one site. It needn't be the lowest there, nor its charge the stable one. The cell has one defect for about 100 O, and a uniform background cancels any charge. Its O are matched to the perfect film's by the least movement, which also names any vacant site, and a distance from the defect is from the nearest of that site and its H. r²SCAN and LAK are meta-GGAs, and HSE06 is a screened hybrid. A shift is a core electron's binding energy, as XPS sees it, less its element's mean in the perfect cell. An initial-state shift has no hole, and is that of the depth of r²SCAN's 1s level, for the metals too. A shift with the hole comes from the cost in total energy of taking an electron from one atom's O 1s, In 3d, Ga 2p or Zn 2p shell and out of the cell, while the valence electrons relax, without spin, and the atoms and the other core electrons are held. That cost less the 1s level's depth is set against its mean over eight O, or two atoms of that metal, drawn at random from the perfect cell, and the difference is added to the initial-state shift. A defect's cell is aligned with the perfect one on the levels of the half of the atoms that lie furthest from the defect. The atoms described are any hydroxyl's O, the nearest metal to any H on metal and, where electrons are trapped, the nearby metal or pair of metals whose spheres gain most s electrons in r²SCAN. Beside an H, those must also match the metals that hold the electrons in our DFT code. If that leaves no O or no metal, the most changed one is added, which is that within 4 Å whose 1s level the defect moves most, up or down. In, Ga and Zn count as bonded to O within 2.65, 2.35 and 2.5 Å, and to H within 2.45, 2.2 and 2.25, and H to O within 1.3.", "film's_making": "The film is modelled by 8 cubic, periodic and stoichiometric cells of 171 atoms, with no surface and no hydrogen of their own. A learned potential cooled each from a melt, at 10 K/ps from 1,900 to 700 K, at no pressure. r²SCAN relaxed the cells to zero pressure, though a cube keeps a shear stress of about 1 GPa, and aged them: it put a vacancy (neutral, and +2) or a proton at each O, or a hydride beside each metal atom, relaxed, undid that and relaxed again, and kept any form that was over 0.04 eV lower with no O–O or metal–metal bond. A wider search can still find lower ones. A sputtered or ALD film isn't made so, and its structure may differ.", "known_errors": "An initial-state shift can have the wrong sign beside a defect: in our first 450 or so defects, r²SCAN's hole added 0.4 to 1.0 eV at a hydroxyl, and took 0.3 to 1.0 eV from a metal with trapped electrons, 0.2 ± 0.1 from a hydride's metal and 0.1 ± 0.2 from an O beside a vacancy. Beside a charged defect that was alone, with no free carriers, the shifts would be roughly 0.2 eV higher for each positive charge and lower for each negative one, which can be 100% of them, and that isn't added. The few drawn atoms leave the zero of the shifts with a hole unsure by about 0.04 eV, or 8% of a shift of 0.5 eV. In five defects' cells, a cutoff of 600 eV or four k-points moved r²SCAN's shifts by at most 0.01 eV, or 2% of their mean size. Between gases, such shifts were within about 5% of those of PySCF with all electrons, though each metal had only two or three gases. No larger cell was tried, and no second code has repeated a film.", "lab_check": "Against hydroxyls' measured O 1s shifts in eight crystalline hydroxides and oxyhydroxides, r²SCAN's were 14% (0.16 eV) off on average, mostly too small, which passes our bar of 25%. LAK's and HSE06's were 12% off. In amorphous InGaZnO₄, ZnGa₂O₄ and ZnAl₂O₄, seven separations of O 1s from a metal's line, less the same in that metal's own oxide, were 92% (0.23 eV) off in r²SCAN, which misses that bar, though the sources themselves scatter by 0.1 to 0.3 eV. The shifts of metal–metal bonds in GaSe and InSe had the right sign and were 33% too small, but are too few for a test. No shift at a vacancy or a hydride was checked.", "series": "XPS shifts: single H atoms in oxygen vacancies in amorphous In–Ga–Zn oxide (In:Ga:Zn = 1:2:1)", "cell": {"name": "cell 3, site 118", "atoms_with_no_defect": "In18 Ga36 Zn18 O99", "side_Å": 12.83, "film's_density_g/cm³": 5.66}, "charge": "−1", "hydrogen_is": "H on metal", "metals_about_the_vacant_site_in_the_perfect_film": "InGaZn", "atoms_within_4_Å_of_the_defect_or_described_below,_by_their_numbers_in_this_cell,_xyz_in_Å": "the vacant site: 0.37 -0.32 -0.42; H 170: 0.00 0.00 0.00; Zn 62: -1.37 -0.69 0.63; In 13: 1.04 1.49 0.00; O 110: 0.71 -1.65 -1.65; Ga 49: 2.22 -0.62 -2.22; O 96: 0.58 0.57 2.49; O 97: 2.40 1.08 -1.53; O 87: -2.53 0.77 -0.93; O 105: -0.33 -2.16 1.82; O 86: -0.10 2.22 -1.77; O 159: -2.44 0.43 1.86; Ga 44: -0.23 -1.47 -3.30; O 165: 0.07 3.05 0.95; O 164: -2.69 -1.88 -0.13; Ga 32: 0.68 -1.16 3.05; Ga 52: -1.90 2.06 -2.03; Zn 69: 0.85 -3.48 0.99; In 11: -1.09 1.91 2.75; O 127: 3.82 -0.64 0.56; O 130: 2.67 2.05 1.29; O 160: 1.26 -0.58 -3.93; Zn 54: -3.12 -0.89 -1.76; O 84: 2.65 -3.16 0.23; O 93: -1.98 -1.09 -3.35; In 7: 1.40 -3.62 -2.13; In 10: 4.40 -1.67 -1.40", "about_this_form": ["Its H is bonded as at charge +1, and metals nearby trap the two further electrons. Except in Ga-rich films with no In, such forms nearly always lie over their site's form at +1 in HSE06, even with the Fermi level at the conduction edge.", "The film doesn't go back once this defect is undone, so its changes include a lasting rearrangement."], "atoms": [{"line": "O 1s of atom 96", "is": "the most changed O within 4 Å", "neighbours_(and_how_many_O_each_metal_has)": "Ga at 1.82 Å (4 O), Zn at 1.97 Å (4 O), In at 2.15 Å (6 O)", "from_the_defect_Å": 2.62, "in_the_perfect_film": "Ga at 1.84 Å (4 O), Zn at 2.00 Å (4 O), In at 2.19 Å (6 O), In at 2.47 Å (6 O)", "moved_from_there_Å": 0.24, "initial-state_shift_in_r²SCAN_eV": -0.13, "of_which_the_change_from_the_perfect_film_eV": -0.43, "shift_with_the_hole_eV": {"r²SCAN": -0.09, "LAK": -0.1, "HSE06": -0.09}}, {"line": "Zn 2p of atom 62", "is": "the nearest metal to an H on metal", "neighbours": "O at 1.94, 1.97, 2.15 and 2.43 Å; H at 1.66 Å; nearest metal Zn at 2.97 Å", "from_the_defect_Å": 1.66, "in_the_perfect_film": "O at 1.92, 1.96, 2.00, 2.17 and 2.37 Å; nearest metal Zn at 2.90 Å", "moved_from_there_Å": 0.17, "initial-state_shift_in_r²SCAN_eV": 0.43, "of_which_the_change_from_the_perfect_film_eV": 0.65, "shift_with_the_hole_eV": {"r²SCAN": 0.22, "LAK": 0.21, "HSE06": 0.23}}, {"line": "In 3d of atom 10", "is": "a metal with a share of the trapped electrons", "neighbours": "O at 2.10, 2.16, 2.28 and 2.45 Å; nearest metal Ga at 2.55 Å", "from_the_defect_Å": 4.36, "in_the_perfect_film": "O at 2.07, 2.12, 2.15, 2.19, 2.37 and 2.47 Å; nearest metal Ga at 2.95 Å", "moved_from_there_Å": 0.38, "s_electrons_gained_in_r²SCAN": 0.14, "initial-state_shift_in_r²SCAN_eV": 0.04, "of_which_the_change_from_the_perfect_film_eV": -0.01, "shift_with_the_hole_eV": {"r²SCAN": -0.38, "LAK": -0.37, "HSE06": -0.44}}, {"line": "Ga 2p of atom 49", "is": "a metal with a share of the trapped electrons", "neighbours": "O at 1.84, 1.91 and 1.97 Å; nearest metal In at 2.55 Å", "from_the_defect_Å": 2.6, "in_the_perfect_film": "O at 1.82, 1.82, 1.84 and 1.86 Å; nearest metal In at 2.80 Å", "moved_from_there_Å": 0.95, "s_electrons_gained_in_r²SCAN": 0.11, "initial-state_shift_in_r²SCAN_eV": 0.03, "of_which_the_change_from_the_perfect_film_eV": 0.46, "shift_with_the_hole_eV": {"r²SCAN": -0.46, "LAK": -0.51, "HSE06": -0.49}}], "other_atoms_within_4_Å": {"columns": "the atom (and its neighbours), its distance from the defect in Å, its initial-state shift in r²SCAN, and the change in that from the perfect film, in eV", "rows": ["In 13 (4 O and 1 H, was 6 O) 1.81 0.10 0.17", "O 110 (InGa2, was In2Ga) 1.84 -0.12 -0.03", "O 97 (In2Ga) 2.71 -0.34 0.05", "O 87 (InGaZn2) 2.80 -0.21 -0.01", "O 105 (GaZn3) 2.84 0.59 0.13", "O 86 (InGa2) 2.84 0.01 0.07", "O 159 (In2Zn2) 3.10 0.07 0.01", "Ga 44 (4 O) 3.16 0.11 0.21", "O 165 (In2Ga2) 3.20 0.03 0.03", "O 164 (InZn3) 3.28 0.07 -0.01", "Ga 32 (4 O) 3.33 -0.07 -0.17", "Ga 52 (4 O) 3.46 0.08 0.03", "Zn 69 (4 O) 3.49 0.05 0.05", "In 11 (6 O) 3.52 0.17 -0.06", "O 127 (InGa2) 3.60 -0.08 -0.15", "O 130 (InGaZn, was InGaZn2) 3.61 -0.07 -0.28", "O 160 (Ga2Zn2, was Ga2Zn) 3.64 0.35 0.27", "Zn 54 (4 O) 3.69 0.13 -0.22", "O 84 (Ga2Zn, was InGa2Zn) 3.70 -0.08 0.01", "O 93 (Ga2Zn) 3.83 0.36 0.13", "In 7 (5 O) 3.86 0.55 0.20"]}, "initial-state_shifts_in_r²SCAN_of_the_cell's_98_O": {"mean_change_from_the_perfect_film_of_the_14_within_4_Å_eV": -0.01, "greatest_eV": {"here": 0.77, "at_the_same_sites_in_the_perfect_film": 0.86}, "number_over_+0.8_eV": {"here": 0, "at_the_same_sites_in_the_perfect_film": 1}}, "rough_addition_to_the_shifts_beside_the_defect_if_it_were_alone,_with_no_background_or_free_carriers,_as_a_point_charge_in_the_film's_calculated_static_permittivity_eV": -0.22, "mean_seconds_for_one_hole_on_16_vCPUs,_with_the_last_two_starting_from_r²SCAN's_orbitals": {"the start in PBEsol": 314, "r²SCAN": 596, "LAK": 750, "HSE06": 3682}, "run_times": ["r²SCAN ground state, with core levels and field gradients, in VASP, 2 runs (171 atoms): 571 to 829 s each on 16 vCPUs (Intel Xeon).", "single points with a core hole in r²SCAN, then LAK, then HSE06, in VASP, 4 runs (171 atoms): 4,747 to 5,946 s each on 16 vCPUs (AMD EPYC).", "LAK ground state, with core levels and field gradients, in VASP (171 atoms): 841 s on 16 vCPUs (AMD EPYC).", "HSE06 ground state, with core levels and field gradients, in VASP (171 atoms): 3,006 s on 16 vCPUs (AMD EPYC)."]}